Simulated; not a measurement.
{"formula": "MoPt2Au", "space_group": "P4/mmm", "property": "plasma frequency and Fermi velocity", "method": {"name": "r²SCAN", "program": "The DFT code and BoltzTraP2 26.3.1", "known_error": "In our tests on 28 metals, its plasma frequencies missed the measured ones by 13% in the median and were mostly too high, most of all in the magnets Fe and FeSn, at 1.7 and 2.6 times the measured."}, "notes": ["BoltzTraP2 interpolated the bands from 702 irreducible k-points. The sums over the Fermi surface are at 300 K, without spin–orbit coupling. The plasma frequency is Drude's, unscreened. All electrons are taken to have one mean free path λ, which isn't calculated. Correlations that make electrons heavier are left out."], "values": {"plasma_frequency_eV": 6.12, "rms_fermi_velocity_1e5_m_per_s": 5.81, "resistivity_times_mean_free_path_1e-16_ohm_m2": 8.69, "lowest_plasma_frequency_eV": 5.25, "highest_plasma_frequency_eV": 6.51, "resistivity_times_mean_free_path_along_best_axis_1e-16_ohm_m2": 7.75, "resistivity_times_mean_free_path_along_worst_axis_1e-16_ohm_m2": 11.5}, "structure": {"cell": {"a": 2.799, "c": 8.066}, "sites": [["Mo", "1a", 0, 0, 0], ["Pt", "2h", 0.5, 0.5, 0.2316], ["Au", "1b", 0, 0, 0.5]], "relaxed_in": "r²SCAN", "starting_structure": "a calculated one from the Alexandria database"}, "ground_state": {"method": "r²SCAN", "program": "dft", "energy_above_hull_meV_per_atom": 51, "magnetic_order": "none"}, "notes_on_the_results": {"notes": ["The plasma frequency is 6.51 eV in the ab plane and 5.25 along c, with a root mean square of 6.12. On their own k-mesh, these sums have 0.67 states per eV and atom at the Fermi level.", "The resistivity times λ is 7.75 × 10⁻¹⁶ Ω m² in the ab plane and 11.5 along c, with a harmonic mean of 8.69."]}, "run_times": {"this_property": ["r²SCAN single point with band energies, 5 runs (4 atoms, 726 k-points): from 9 s (bands at 126 k-points) to 14 s (bands at 702 k-points) on 4 vCPUs (AMD EPYC), summing to 55 s.", "BoltzTraP2, band interpolation and Boltzmann transport, 3 runs (4 atoms, 8 bands): from 15 s (300 irreducible k-points) to 24 s (702 irreducible k-points) on 4 vCPUs (Intel Xeon), summing to 55 s.", "Together these used 7.3 vCPU-minutes."]}}